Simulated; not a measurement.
{"subject": "InAlP₂ with C on 3.12% of the In sites (3.4×10²⁰ cm⁻³)", "series": ["Dopants on 3.12% of the In sites of InAlP₂ (3.4×10²⁰ cm⁻³)", "C on In in InAlP₂"], "host": {"name": "InAlP₂", "space_group": "P-4m2", "conventional_vectors_ang": {"a": [0.0, -4.016, 0.0], "b": [4.016, 0.0, 0.0], "c": [0.0, 0.0, 5.694]}, "about": "Its lattice was relaxed beforehand in our DFT code, with r²SCAN. It's an ordered model of an alloy whose real crystals are usually disordered.", "conduction_edge_at": "M", "valence_edge_at": "Γ"}, "cell": {"about": "One neutral dopant in a periodic cell with the undoped lattice, so the dopants form an ordered array, all of them substitutional, with no pairs, clusters or compensating defects. It doesn't show whether so much can be dissolved, or how much of it would be active in a real sample. In particular, one neutral dopant can't form a negative DX centre by taking another's electron.", "formula": "In31Al32P64C", "nearest_dopants_apart_ang": 16.1, "vectors_ang": [[16.066, 0.0, 0.0], [0.0, 16.066, 0.0], [8.033, 8.033, 11.388]]}, "structure": {"method": "r²SCAN in VASP 6.6.1 (our patched build), on a k-mesh of 3×3×3, through Γ, with our own optimiser. PBEsol first relaxed 6 starts with no symmetry in a cell of 64 atoms: the dopant on its site, with its neighbours moved out or in, with a bond broken in either of two ways, and shaken. r²SCAN then relaxed the lowest few there, each with the symmetry that it nearly had, and the best once more with no symmetry and a bond stretched. The lowest, and up to three others that might be lower at this concentration, were then relaxed in this cell. A form with less symmetry is taken only if it's lower by about 0.03 eV. In r²SCAN, a dopant whose valence differs from the replaced atom's began with a moment, and unless one is given lost it, or was lower without it. A hybrid's own relaxation, which wasn't run, might trap a carrier that this leaves free.", "site": "In site, beside 4 P", "point_group": "m", "keeps_the_site's_symmetry": false, "dopant's_move_ang": 0.66, "bonds_ang": ["P 1.878", "P 1.878", "P 1.895", "P 3.056"], "moment_bohr_magnetons": 1.0, "the_replaced_atom's_bonds_ang": ["P 2.538", "P 2.538", "P 2.538", "P 2.538"], "atoms_near_the_dopant_ang": ["C 0.000 0.000 0.000", "P -1.598 -0.358 -0.918", "P 1.598 -0.358 -0.918", "P 0.000 1.159 1.499", "P 0.000 -2.374 1.925", "Al -1.944 1.553 -2.400", "Al 1.944 1.553 -2.400", "In 0.000 3.479 0.372", "Al -1.889 -2.468 -2.325", "Al 1.889 -2.468 -2.325", "In 3.852 -0.518 0.450", "In -3.852 -0.518 0.450", "Al 1.980 1.367 3.109", "Al -1.980 1.367 3.109", "P 0.000 1.553 -3.763"], "other_forms": [{"energy_over_it_eV": 0.21, "site": "In site, beside 4 P", "point_group": "-42m", "keeps_the_site's_symmetry": true, "dopant's_move_ang": 0.0, "bonds_ang": ["P 2.057", "P 2.057", "P 2.057", "P 2.057"], "moment_bohr_magnetons": 0.18}], "notes": ["Another site or form lies close, and the other methods might prefer it."]}, "lattice_strain": {"method": "r²SCAN in VASP 6.6.1 (our patched build): the doped cell's stress, less the undoped cell's and corrected for the plane waves' cutoff and the forces left on its atoms, over the host's stiffness. This is the strain that would free the cell, to first order, averaged over the dopant's orientations. It includes the free carriers' own effect. The bands below are at the undoped lattice, and the gap's further change is the undoped host's under this strain, in r²SCAN.", "known_error": "Against measured lattices, for 17 dopants in Si, Ge, diamond, GaAs, GaSb and two oxides, the median error in the strain over the dopants' density was 0.25 Å³, or 9%, with every sign right, which passed our check. In those oxides, Nb's in SrTiO₃ was 1% too large, and Sn's in In₂O₃ 37% too small. It has no layered host.", "mean_linear_strain_percent": -0.308, "by_axis_percent": {"across c": -0.291, "along c": -0.344}, "linear_strain_over_the_dopants'_density_ang3": -9.07, "gap's_further_change_eV": -0.014}, "bands": {"method": "Each method is a self-consistent run in VASP 6.6.1 (our patched build) on the structure above, with a Gaussian smearing of 0.08 eV and no spin–orbit coupling. Our own script unfolds its orbitals by projecting them on the host's Bloch states. A doped cell's band edge is where most of the weight of the host's edge state has gone, so the dopant's own states may lie in the gap beyond it. Where the dopant splits degenerate states, an edge or valley is the mean of those that fold onto one k-point of the cell. Changes are from the same cell with no dopant, and an edge's own shift is against the mean potential at the cores of the host's atoms beyond the dopant's neighbours. A share on an atom is that of the weight within all the atoms' spheres. Carriers count as free where over half of their orbital (or 35%, if that gives a whole number of them) lies on the host's few states nearest the edge, or nearly all on its nearest dozen, and the edge itself holds some. Two filled orbitals that share one such state evenly count as one. The plane waves reach 430 eV, with the PAW files Al_GW, C_GW, In_d_GW and P_GW. Levels are from the doped cell's valence edge, and their ranges are over the k-points that were run. The dopant's own are the states with over a quarter of their weight on it, within the energies that were looked at. For these levels, an edge that isn't well defined is taken as the undoped cell's, aligned by the potential at the cores, or, in a cell with no free carriers or partly filled band, as its lowest empty level, if that is higher.", "known_error": "Which of a dopant's carriers are bound, and its own levels, weren't checked against measurements, and one dopant in a cell can't be a mixture of charge states. Mo on 6.25% of In₂O₃'s In sites has no free electrons here in HSE06, though measured Mo-doped films have 2 to 5×10²⁰ cm⁻³. In our tests on F in ZnO and Al in Si, a cutoff of 620 eV with finer grids moved the meta-GGAs' change of gap, Fermi level and mass by at most 1%. For Al in 54 atoms of Si, a finer k-mesh moved HSE06's by 3%, 1% and under 1%. The array's shape matters. For 147 dopants in two shapes of cell, scaled to one concentration, r²SCAN's change of gap differed by a median of 0.012 eV (28% of it), and for one in ten by over 0.04 eV, or more than its own size. ", "r²SCAN, a meta-GGA": {"k_mesh": "3×3×3, through Γ", "spin": "It was started with a moment, and the array's moments are all parallel. An edge's level is the two spins' mean.", "outcome": "It gives no free carriers.", "moment_bohr_magnetons": {"cell": 1.0, "in_the_dopant's_sphere": 0.36, "in_its_neighbours'": 0.04}, "undoped_gap_eV": 1.92, "gap_change_eV": 0.022, "conduction_edge": {"shift_eV": 0.047, "weight_kept_percent": 79, "on_the_dopant_percent": 0.9, "split_in_the_minority_spin_between": [{"shift_eV": 0.012, "weight_percent": 53}, {"shift_eV": 0.124, "weight_percent": 26}], "minority_spin_over_majority_eV": 0.004}, "valence_edge": {"shift_eV": 0.024, "weight_kept_percent": 75, "on_the_dopant_percent": 0.6, "split_in_the_majority_spin_between": [{"shift_eV": -0.199, "weight_percent": 7}, {"shift_eV": -0.003, "weight_percent": 47}, {"shift_eV": 0.037, "weight_percent": 29}, {"shift_eV": 0.276, "weight_percent": 11}], "minority_spin_over_majority_eV": 0.025}, "gap_between_the_cell's_filled_and_empty_bands_at_the_k_points_run_eV": 0.963, "next_valleys": [{"band": "conduction", "at": "0.21 of the way from Γ to Z", "from_the_edge_when_undoped_eV": 0.134, "change_eV": -0.023}, {"band": "conduction", "at": "R", "from_the_edge_when_undoped_eV": 0.267, "change_eV": -0.001}], "conduction_band_at_the_level_that_one_electron_for_each_dopant_would_reach": {"slope_over_the_undoped_band's": 0.85, "at_each_pair_of_k_points": [0.95, 0.63, 0.96], "with_only_the_seven_nearest_put_down_to_the_array": 0.83, "with_the_array's_own_slowing": 0.82, "weight_kept_percent": 69, "on_the_dopant_percent": 2.7, "mostly_in_its_shell": "p", "on_the_replaced_atom_when_undoped_percent": 1.4}, "impurity_bands_in_the_gap": [{"spin": "majority", "mean_eV": 0.32, "range_eV": [0.25, 0.35], "filled_percent": 100, "on_the_dopant_percent": 30, "on_its_neighbours_percent": 30, "can_hold_electrons": 1}, {"spin": "minority", "mean_eV": 1.42, "range_eV": [1.31, 1.46], "filled_percent": 0, "on_the_dopant_percent": 32, "on_its_neighbours_percent": 19, "can_hold_electrons": 1}, {"spin": "majority", "mean_eV": 1.74, "range_eV": [1.46, 1.94], "filled_percent": 0, "on_the_dopant_percent": 12, "on_its_neighbours_percent": 26, "can_hold_electrons": 1}, {"spin": "minority", "mean_eV": 1.87, "range_eV": [1.6, 2.06], "filled_percent": 0, "on_the_dopant_percent": 12, "on_its_neighbours_percent": 21, "can_hold_electrons": 1}], "dopant's_own_levels": [{"shell": "p", "lies": "in the gap", "spin": "majority", "mean_eV": 0.32, "range_eV": [0.25, 0.35], "filled_percent": 100, "on_the_dopant_percent": 30}, {"shell": "p", "lies": "in the gap", "spin": "minority", "mean_eV": 1.42, "range_eV": [1.31, 1.46], "filled_percent": 0, "on_the_dopant_percent": 33}], "energies_looked_at_eV": [-1.2, 3.8], "notes": ["The cell's own gap is narrower than that between these edges, since other states lie between them."]}, "TASK, a meta-GGA made for band gaps": {"k_mesh": "3×3×3, through Γ", "spin": "It was started with a moment, and the array's moments are all parallel. An edge's level is the two spins' mean.", "outcome": "It gives no free carriers.", "moment_bohr_magnetons": {"cell": 1.0, "in_the_dopant's_sphere": 0.4, "in_its_neighbours'": 0.01}, "undoped_gap_eV": 2.321, "gap_change_eV": -0.012, "conduction_edge": {"shift_eV": 0.028, "weight_kept_percent": 68, "on_the_dopant_percent": 1.3, "split_in_the_minority_spin_between": [{"shift_eV": -0.207, "weight_percent": 16}, {"shift_eV": 0.038, "weight_percent": 68}, {"shift_eV": 0.277, "weight_percent": 8}], "minority_spin_over_majority_eV": 0.021}, "valence_edge": {"shift_eV": 0.04, "weight_kept_percent": 73, "on_the_dopant_percent": 0.3, "split_in_the_minority_spin_between": [{"shift_eV": -0.121, "weight_percent": 20}, {"shift_eV": 0.003, "weight_percent": 47}, {"shift_eV": 0.14, "weight_percent": 26}], "minority_spin_over_majority_eV": 0.023}, "gap_between_the_cell's_filled_and_empty_bands_at_the_k_points_run_eV": 1.065, "next_valleys": [{"band": "conduction", "at": "0.21 of the way from Γ to Z", "from_the_edge_when_undoped_eV": 0.366, "change_eV": null}, {"band": "conduction", "at": "R", "from_the_edge_when_undoped_eV": 0.37, "change_eV": 0.037}], "impurity_bands_in_the_gap": [{"spin": "majority", "mean_eV": 0.45, "range_eV": [0.39, 0.48], "filled_percent": 100, "on_the_dopant_percent": 33, "on_its_neighbours_percent": 31, "can_hold_electrons": 1}, {"spin": "minority", "mean_eV": 1.63, "range_eV": [1.54, 1.67], "filled_percent": 0, "on_the_dopant_percent": 37, "on_its_neighbours_percent": 22, "can_hold_electrons": 1}, {"spin": "majority", "mean_eV": 2.18, "range_eV": [1.93, 2.35], "filled_percent": 0, "on_the_dopant_percent": 15, "on_its_neighbours_percent": 32, "can_hold_electrons": 1}], "dopant's_own_levels": [{"shell": "p", "lies": "in the gap", "spin": "majority", "mean_eV": 0.45, "range_eV": [0.39, 0.48], "filled_percent": 100, "on_the_dopant_percent": 33}, {"shell": "p", "lies": "in the gap", "spin": "minority", "mean_eV": 1.63, "range_eV": [1.54, 1.67], "filled_percent": 0, "on_the_dopant_percent": 37}], "energies_looked_at_eV": [-1.2, 4.5], "notes": ["The cell's own gap is narrower than that between these edges, since other states lie between them.", "This method puts another state lowest at the conduction edge's k-point than the others do, so its edge and its change of gap are that state's."]}, "LAK, a meta-GGA made for gaps and bonding": {"k_mesh": "3×3×3, through Γ", "spin": "It was started with a moment, and the array's moments are all parallel. An edge's level is the two spins' mean.", "outcome": "It gives no free carriers.", "moment_bohr_magnetons": {"cell": 1.0, "in_the_dopant's_sphere": 0.37, "in_its_neighbours'": 0.03}, "undoped_gap_eV": 2.325, "conduction_edge": {"shift_eV": 0.043, "weight_kept_percent": 80, "on_the_dopant_percent": 1.0, "split_in_the_minority_spin_between": [{"shift_eV": 0.005, "weight_percent": 50}, {"shift_eV": 0.111, "weight_percent": 30}], "minority_spin_over_majority_eV": 0.005}, "valence_edge": {"note": "It isn't well defined, since the dopant spreads its weight over levels that lie well apart.", "split_in_the_minority_spin_between": [{"shift_eV": -0.102, "weight_percent": 21}, {"shift_eV": 0.003, "weight_percent": 47}, {"shift_eV": 0.145, "weight_percent": 24}]}, "gap_between_the_cell's_filled_and_empty_bands_at_the_k_points_run_eV": 1.083, "next_valleys": [{"band": "conduction", "at": "0.21 of the way from Γ to Z", "from_the_edge_when_undoped_eV": 0.137, "change_eV": -0.041}, {"band": "conduction", "at": "R", "from_the_edge_when_undoped_eV": 0.323, "change_eV": 0.024}], "impurity_bands_in_the_gap": [{"spin": "majority", "mean_eV": 0.45, "range_eV": [0.37, 0.48], "filled_percent": 100, "on_the_dopant_percent": 31, "on_its_neighbours_percent": 32, "can_hold_electrons": 1}, {"spin": "minority", "mean_eV": 1.66, "range_eV": [1.56, 1.69], "filled_percent": 0, "on_the_dopant_percent": 37, "on_its_neighbours_percent": 20, "can_hold_electrons": 1}, {"spin": "majority", "mean_eV": 2.09, "range_eV": [1.84, 2.28], "filled_percent": 0, "on_the_dopant_percent": 12, "on_its_neighbours_percent": 28, "can_hold_electrons": 1}, {"spin": "minority", "mean_eV": 2.23, "range_eV": [1.98, 2.41], "filled_percent": 0, "on_the_dopant_percent": 13, "on_its_neighbours_percent": 23, "can_hold_electrons": 1}], "dopant's_own_levels": [{"shell": "p", "lies": "in the gap", "spin": "majority", "mean_eV": 0.45, "range_eV": [0.37, 0.48], "filled_percent": 100, "on_the_dopant_percent": 31}, {"shell": "p", "lies": "in the gap", "spin": "minority", "mean_eV": 1.66, "range_eV": [1.56, 1.69], "filled_percent": 0, "on_the_dopant_percent": 37}], "energies_looked_at_eV": [-1.1, 4.2]}, "no_result": {"HSE06": "It wasn't run in this cell."}, "agreement": "The methods agree on the number of free carriers. At the undoped lattice the gap widens in r²SCAN, and narrows in TASK."}, "run_times": ["PBEsol relaxation of a doped cell in VASP, 6 runs (64 atoms): 327 to 740 s each on 8 vCPUs (AMD EPYC, Intel Xeon).", "r²SCAN relaxation of a doped cell in VASP, 6 runs (64 to 128 atoms): 1,299 to 25,117 s each on 32 vCPUs (AMD EPYC, Intel Xeon).", "r²SCAN bands of the doped cell in VASP (128 atoms): 11,904 s on 32 vCPUs (AMD EPYC).", "r²SCAN bands of the undoped cell in VASP (128 atoms): 4,109 s on 32 vCPUs (Intel Xeon).", "TASK bands of the doped cell in VASP (128 atoms): 8,507 s on 32 vCPUs (Intel Xeon).", "TASK bands of the undoped cell in VASP (128 atoms): 4,849 s on 32 vCPUs (Intel Xeon).", "LAK bands of the doped cell in VASP (128 atoms): 13,146 s on 32 vCPUs (AMD EPYC).", "LAK bands of the undoped cell in VASP (128 atoms): 4,022 s on 32 vCPUs (Intel Xeon).", "r²SCAN stress of the doped cell in VASP (128 atoms): 18,428 s on 32 vCPUs (AMD EPYC).", "r²SCAN stress of the undoped cell in VASP (128 atoms): 3,994 s on 32 vCPUs (AMD EPYC)."]}